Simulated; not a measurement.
{"formula": "AgInW2O8", "space_group": "P2/c", "property": "point defect", "of": {"defect": "Sn on In's site"}, "method": {"name": "r²SCAN supercell at one k-point, searched from several starting structures in PBEsol, corrected for its size, and set against HSE06's band edges", "program": "VASP 6.6.1, with our DFT code for the band edges and the permittivity, and pydefect 0.10.1 for the correction"}, "notes": ["Charges from +1 to −1 were calculated, in a supercell of 96 atoms whose images lie 11.6 Å apart. There, at one mean-value k-point, away from Γ, VASP relaxed eleven defect structures with PBEsol, and then, with r²SCAN, the best at each charge that the defect held. A relaxation stops, often at its first step in the second functional, once it is predicted to gain under 4 meV more in the first or 8 meV in the second, and that gain is counted. One that runs out of steps may have up to 50 meV left. The size correction (after Kumagai and Oba) uses a static permittivity of 11.0 to 17.4 by axis.", "Only the nearest neighbours are listed, so longer bonds may be left out. In such a compound of W, HSE06's gap may be too wide as well as too narrow, and the levels' depths err with it. The edges' error also passes into the formation energies of charged states, and of those with a shallow or localised carrier.", "The remaining notes are on the crystal's structure and ground state.", "r²SCAN puts Cu's and Ag's filled d levels too high, so such a compound's gap is typically 0.8 to 1.5 eV too narrow, and can close."], "caution": "Some of these results are doubtful; see the notes after them.", "structure": {"cell": {"a": 10.271, "b": 5.84, "c": 5.039, "beta": 90.84}, "sites": [["Ag", "2e", 0, 0.186, 0.25], ["In", "2f", 0.5, 0.1858, 0.25], ["W", "4g", 0.2597, 0.3223, 0.7549], ["O", "4g", 0.1476, 0.1319, 0.6197], ["O", "4g", 0.1714, 0.4051, 0.0622], ["O", "4g", 0.369, 0.3961, 0.4514], ["O", "4g", 0.3847, 0.1234, 0.8963]], "relaxed_in": "r²SCAN", "starting_structure": "a calculated one from the Materials Project"}, "values": {"host_band_gap_eV": 3.52, "stable_charges": [1], "further_charges_may_be_stable": true, "transition_levels": [], "formation_energy_with_fermi_level_at_valence_band_top_eV": {"+1": -0.97}, "formation_energy_with_fermi_level_in_mid_gap_eV": 0.79, "growth_for_these_energies": {"favours_the_defect": "most", "chemical_potentials_from_elements_at_0_K_eV": {"Sn": -3.41, "In": -3.06}, "in_equilibrium_with": ["elemental Ag", "solid WO₃ from the Materials Project", "solid SnO₂ from the Materials Project"]}}, "ground_state": {"method": "r²SCAN", "program": "our DFT code", "energy_above_hull_meV_per_atom": 0, "magnetic_order": "none"}, "notes_on_the_results": {"notes": ["Aligned by the mean electrostatic potential, HSE06's valence-band top lies 0.81 eV below r²SCAN's, and its conduction-band bottom 0.39 eV above r²SCAN's, whose gap is 2.32 eV with the supercell's settings. These values leave out spin–orbit coupling, which narrows the ground state's gap by 0.08 eV. Unless it is said below, a deep level stays put while those edges move, so its depth changes by that edge's shift.", "At a charge of +1, it has 6 O at 2.03 to 2.18 Å, where In had 6 O at 2.09 to 2.29 Å. At a charge of −1, it has 6 O at 2.18 to 2.50 Å, where In had 6 O at 2.09 to 2.29 Å.", "The following capture's numbers are only for information, and aren't settled, since the energy of one of its two charges isn't. At a charge of 0 the defect can capture a hole from the valence-band top, which frees 2.75 eV. The atoms then move, by 2.1 amu^½ Å in mass-weighted distance, and give 0.65 eV to phonons, so the emission peaks at 2.10 eV. Of that relaxation, 0.22 eV is the correction for the cell's size, mostly for the ions' polarisation beyond it. The motion and its forces are only those within the cell. By the forces that set off that motion, the phonons' mean energy is 72 meV, and so the Huang–Rhys factor is 9.0. That makes the band 0.51 eV wide at half its height in the cold, and 0.54 eV at 300 K. The two states' parabolas cross 1.7 eV up, which is the classical barrier to capture without light. Any error in HSE06's gap passes into these energies. This capture is at the level (+1/0), 2.75 eV above the valence-band top and 0.77 eV below the conduction-band bottom. That isn't among the levels above, since the state at a charge of 0 misses being stable by 0.03 eV where it comes nearest. In that state the electron traps itself. 64% of its orbital is on one W. The W's 6 bonds to O, of 1.73 to 2.20 Å, lengthen by between 0.00 and 0.11 Å.", "At a charge of −1, but for the move of the conduction-band bottom to HSE06's, electrons are bound hardly more deeply than in the perfect crystal, if at all, and may lie on the host. So that charge isn't counted. Whether a charge more negative than +1 is stable isn't known, since that turns on an energy that this method can't give.", "These numbers aren't settled, and are only for information. With the Fermi level at the valence-band top, the formation energy came out at 1.78 eV at a charge of 0 and 4.48 eV at −1. Counted from the valence-band top, the runs put the level (+1/−1) at 2.73 eV.", "O₂ is taken as no richer than at 1000 K and 1 bar, and all else is at 0 K. With the Fermi level less than 0.97 eV above the valence-band top its energy is below zero, so it would form until it had pushed the Fermi level back.", "Another form of this crystal is 3 meV per atom lower, so this one may be unstable to a distortion that this supercell can't hold."], "on_the_method": {"known_error": "Twenty donors' levels were 0.15 eV from measured ones on average, but the seven deeper than 0.1 eV were 0.4 off and the worst 1.4; formation energies were 0.5 eV off for Schottky and Frenkel pairs, nearly all in halides, and a like calculation of neutral oxygen vacancies was 0.8 eV off."}}, "run_times": {"this_property": ["Our DFT code, r²SCAN single point (24 atoms, 36 k-points): 15 s on 4 vCPUs (AMD EPYC).", "Our DFT code, HSE06 single point with band energies (24 atoms, 36 k-points, bands at 6 k-points): 3.8 min on 16 vCPUs (AMD EPYC).", "Our DFT code, r²SCAN single point with band energies (24 atoms, 64 k-points, bands at 4 k-points): 21 s on 4 vCPUs (AMD EPYC).", "Our DFT code, r²SCAN DFPT Γ-point phonons, permittivity and Born charges with their ground state (24 atoms, 48 k-points, further k-points of its own for the field's response): 87 s on 16 vCPUs (AMD EPYC).", "pydefect, finite-size charge corrections, 18 runs: 2 to 4 s each on 4 vCPUs, summing to 45 s.", "Its runs, timed or not, include those on the perfect crystal, and any on an element, but not those behind its hull of competing phases."]}}